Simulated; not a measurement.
{"step": "CH2CCHC* → CHCCHC* + H*", "face": "Ir(111)", "about": "Part of a network of reactions for the thermal atomic layer deposition of Ir on itself. The slab was cut from the crystal at rev-vdW-DF2's lattice (a = 3.859 Å), and is 11.1 Å thick, with its lowest 67% of atoms held. In rev-vdW-DF2's tests of this slab with Cl, CO and an adatom, a finer k-mesh than the energies' moved an energy of adsorption by up to 0.02 eV (1.0%), a wider cell (where the site was the same) by 0.05 eV (2.3%), and more held layers by 0.06 eV (2.9%), where the percentages are of those energies' mean size.", "method": "Plane-wave PAW DFT in our DFT code. rev-vdW-DF2 made the structures and vibrations, from starts that learned potentials proposed, and r²SCAN+rVV10, optB88-vdW and RPBE are single points on those structures. optB88-vdW is close kin to rev-vdW-DF2, so their agreement shows little, and RPBE has no dispersion, so it binds large fragments too weakly. A star marks what is adsorbed. Each fragment is alone in its cell on a clean face, where a film that grows is crowded and rough. Energies are electronic, with no zero-point energy unless they say so. The slab is Ir96, with its lowest 64 atoms held, in a cell of 1.03 nm² by 27.5 Å, with a dipole correction. Its k-mesh is 2×2 shifted for structures and 3×3 shifted for energies, which are extrapolated from a Gaussian smearing of 0.2 eV. Each energy had a search for lower electronic states. rev-vdW-DF2's also tested for a magnet, and the other methods have spin only where it found one. Wavenumbers are with the slab held still, so by the reduced mass the stretch of a bond to one of its atoms is too low, by up to about half where that atom is much the lighter. Reactants and products are each at their lowest found, and apart, from runs that aren't among those timed here. Atoms count as bonded within 1.22 times the sum of their covalent radii plus 0.1 Å, and hollows of different stacking aren't told apart.", "search": "The learned potential PET-MAD began 18 scans and 40 guesses with the bonds half made, and refined the lowest, which it also tried at 24 other places. Another learned potential climbed from 32 copies of the lowest tops. DFT tried 2 of the lowest paths, and a lower one may exist. Moves between sites and conformers are taken to be faster than the step. One calculator jumped between all these structures, which is the likely cause of any warning on its trajectory's energy.", "known_errors": ["Against 15 barriers of small molecules on Ru, Rh, Ir and NiAl, derived from measurements (three are those of functionals that match molecular beams, one of them RPBE), the mean absolute error was 0.41 eV (46% of the mean size) in rev-vdW-DF2, 0.50 (55%) in r²SCAN+rVV10, 0.35 (39%) in optB88-vdW and 0.16 (18%) in RPBE. On average rev-vdW-DF2 put the 7 from the gas 0.56 eV (77%) too low, the 5 splittings on the surface 0.29 eV (31%) too low and the 3 recombinations 0.28 eV (22%) too high. In rev-vdW-DF2, 29 differences between them of over 0.2 eV (0.87 on average) were 58% off, and 86% had the right sign. So rev-vdW-DF2 missed our pass mark (0.2 eV and 25%, with differences under 50% off and 85% right in sign). RPBE met it. Trends between faces are barely tested. No measured case had a halogen, a precursor or a large ligand, or was on Mo or a silicide.", "A random 162 steps were searched again on PET-MAD alone, about three times as hard and from another seed. In rev-vdW-DF2 its top was over 0.1 eV lower (about 14% of a typical barrier) in 24, and that much higher in 11. Only 10 of the lower ones were converged saddles that lead to the products, and those were at most 0.5 eV lower.", "As a test of the program alone, VASP made r²SCAN+rVV10 single points on the same structures for 1099 steps of smaller fragments without spin. Its barriers differed from our DFT code's by a mean 0.004 eV (0.6% of their mean size), and by at most 0.03."], "outcome": "The top is a saddle that was converged on DFT's forces, with a negative curvature along its mode. DFT relaxations from its two sides gave the structures before and after it. Those could stop at 0.05 eV/Å, so either may be a shelf and no true minimum.", "top_above_the_reactants_eV": {"rev-vdW-DF2": 0.99, "r²SCAN+rVV10": 0.96, "optB88-vdW": 1.1, "RPBE": 1.05, "range": "0.14 eV, 14% of their mean size (0.14 eV without RPBE)"}, "reaction_energy_eV": {"rev-vdW-DF2": 0.19, "r²SCAN+rVV10": 0.11, "optB88-vdW": 0.27, "RPBE": 0.25, "range": "0.16 eV, 78% of their mean size (0.16 eV without RPBE)", "signs": "agree"}, "rates": {"about": "By transition-state theory, at kT/h over the highest in free energy of the top and the two sides, with no tunnelling, diffusion or count of equivalent paths. Where two fragments meet, a constant is per site, and is to be multiplied by both coverages. The adsorbate's atoms vibrate harmonically on a rigid slab, with imaginary modes and those under 50 cm⁻¹ raised to that, which understates the entropy of what is loosely bound.", "°C": [200, 300, 400], "forward": {"rev-vdW-DF2_zero_point_change_to_the_top_eV": -0.15, "rev-vdW-DF2_prefactor_over_the_top_at_300_°C_per_s": "1.2e+13", "log10_rate_constant_per_s": {"rev-vdW-DF2": [4.0, 5.7, 6.8], "r²SCAN+rVV10": [4.4, 5.9, 7.1], "optB88-vdW": [2.9, 4.7, 6.0], "RPBE": [3.3, 5.1, 6.3], "range": [1.5, 1.2, 1.1], "range_without_RPBE": [1.5, 1.2, 1.1]}}, "backward": {"rev-vdW-DF2_zero_point_change_to_the_top_eV": -0.01, "rev-vdW-DF2_prefactor_over_the_top_at_300_°C_per_s": "6.0e+12", "log10_rate_constant_per_s": {"rev-vdW-DF2": [4.4, 5.9, 6.9], "r²SCAN+rVV10": [3.9, 5.5, 6.6], "optB88-vdW": [4.1, 5.7, 6.7], "RPBE": [4.4, 5.9, 6.9], "range": [0.5, 0.4, 0.3], "range_without_RPBE": [0.5, 0.4, 0.3]}}}, "in_rev-vdW-DF2": {"apart": {"CH2CCHC*": "C to 3 Ir; C to 1 Ir (×2); C to 2 Ir", "CHCCHC*": "C to 3 Ir; C to 1 Ir; C to 2 Ir (×2)", "H*": "H to 1 Ir"}, "along_the_path": {"before": {"eV_against_the_top_on_the_structures_mesh": -0.98, "parting_C5–H7_Å": 1.1, "bonded": "C to 3 Ir; C to 1 Ir (×2); C to 2 Ir"}, "top": {"eV_against_the_top_on_the_structures_mesh": 0.0, "parting_C5–H7_Å": 1.38, "bonded": "C to 3 Ir; C to 1 Ir; C to 2 Ir (×2); H to 1 Ir"}, "after": {"eV_against_the_top_on_the_structures_mesh": -0.6, "parting_C5–H7_Å": 2.7, "bonded": "C to 3 Ir; C to 1 Ir; C to 2 Ir (×2); H to 2 Ir"}}, "at_the_top": {"bonds_to_the_slab_Å": {"C1–Ir(s)": [1.99, 1.99, 2.17], "C2–Ir(s)": [2.23], "C4–Ir(s)": [2.03, 2.2], "C5–Ir(s)": [2.11, 2.27], "H7–Ir(s)": [1.71]}, "own_bonds_Å": {"C1–C2": 1.44, "C2–H3": 1.09, "C2–C4": 1.42, "C4–C5": 1.42, "C5–H6": 1.09, "C5–H7": 1.38}, "bader_charge_e": -0.53, "bader_charges_e": {"C1": -0.36, "C2": -0.01, "H3": 0.09, "C4": -0.22, "C5": -0.18, "H6": 0.1, "H7": 0.05}, "work_function_eV": {"clean": 5.75, "with_it": 4.86}, "d_band_centre_of_the_bonded_atoms_when_clean_eV": -2.13, "largest_move_of_a_slab_atom_Å": 0.19, "wavenumbers_cm-1": "615i 230 243 315 383 429 495 518 587 627 680 823 908 963 1119 1141 1243 1449 1797 3055 3064", "structure_Å": "C1 0.00 0.00 1.27; C2 0.27 1.10 2.16; H3 -0.38 1.40 3.00; C4 1.36 1.88 1.70; C5 2.00 3.14 1.81; H6 2.71 3.40 2.59; H7 1.16 4.23 1.82; Ir(s) -1.48 -0.64 0.11; Ir(s) 1.39 -0.69 0.03; Ir(s) -0.14 1.82 0.09; Ir(s) 2.70 1.73 0.18; Ir(s) 1.32 4.22 0.13"}}, "run_times": ["a search for a fragment's poses with the learned potential PET-MAD (103 atoms): 568 s on 16 vCPUs (Intel Xeon).", "a search for a step's saddles with the learned potential PET-MAD (103 atoms): 762 s on 16 vCPUs (AMD EPYC).", "rev-vdW-DF2 search for a saddle and its ends in our DFT code, with the learned potential PET-MAD choosing the steps (103 atoms): 1,818 s on 16 vCPUs (Intel Xeon).", "rev-vdW-DF2 relaxation of a slab in our DFT code (96 atoms): 58 s on 16 vCPUs (AMD EPYC).", "rev-vdW-DF2 single point on a slab in our DFT code, with a search for lower electronic states, 3 runs (96 to 103 atoms): 30 to 1,441 s each on 16 vCPUs (AMD EPYC, Intel Xeon).", "r²SCAN+rVV10 single point on a slab in our DFT code, with a search for lower electronic states, 2 runs (96 to 103 atoms): 206 to 207 s each on 16 vCPUs (AMD EPYC).", "optB88-vdW single point on a slab in our DFT code, with a search for lower electronic states, 2 runs (96 to 103 atoms): 52 to 69 s each on 16 vCPUs (AMD EPYC).", "RPBE single point on a slab in our DFT code, with a search for lower electronic states, 2 runs (96 to 103 atoms): 39 to 82 s each on 16 vCPUs (AMD EPYC, Intel Xeon).", "searches for saddles and their ends with a learned potential, and not DFT (103 atoms): 13 s on one shared H100.", "rev-vdW-DF2 force constants of an adsorbate by finite differences in our DFT code, 2 runs (103 atoms): 368 to 897 s each on 16 vCPUs (AMD EPYC)."]}